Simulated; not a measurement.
{"formula": "Sr2La4Mg2RuO12", "space_group": "I4/mmm", "property": "magnetocrystalline anisotropy and orbital moments", "method": {"name": "r²SCAN with spin–orbit coupling, by second variation with a local stand-in for r²SCAN's exchange–correlation kernel in the spins' response", "program": "dft", "known_error": "On 20 ferromagnetic metals in our tests, given their measured structures and orders, it had the measured easy direction for 15 and the anisotropy constant within a factor of two for 10, but another order can reverse its sign."}, "notes": ["These values belong to the calculated collinear order, which may well not be the real one, and another order would have others.", "The finest k-mesh has 1,352 points, with 158 empty bands and a smearing of 0.1 eV.", "An element's sites are numbered as they come in the structure.", "The remaining notes are on the crystal's structure and ground state.", "Without a U, r²SCAN can turn an insulating oxide or halide with moments into a metal.", "r²SCAN can give a metal moments that are too large, or that the real one lacks, and can choose the wrong order."], "caution": "The crystal's structure or ground state is in some doubt; see the notes after the results.", "structure": {"cell": {"a": 3.88, "c": 37.847}, "sites": [["Sr", "4e", 0, 0, 0.4518], ["La", "4e", 0, 0, 0.1212], ["La", "4e", 0, 0, 0.2125], ["Mg", "4e", 0, 0, 0.3335], ["Ru", "2a", 0, 0, 0], ["O", "4c", 0, 0.5, 0], ["O", "4e", 0, 0, 0.055], ["O", "4e", 0, 0, 0.2741], ["O", "4e", 0, 0, 0.3899], ["O", "8g", 0, 0.5, 0.1669]], "relaxed_in": "r²SCAN", "starting_structure": "a calculated one from the Alexandria database"}, "values": {"anisotropy_constant_MJ_per_m3": null}, "ground_state": {"method": "r²SCAN", "program": "dft", "energy_above_hull_meV_per_atom": 51, "magnetic_order": "ferromagnetic", "kind_of_order_is_decided_in_this_method": false}, "notes_on_the_results": {"notes": ["None of the figures below is given as a value, since it is an oxide or a halide that comes out as a metal, which is often false and then spoils the anisotropy.", "Spin–orbit coupling is added to the collinear state by second variation. In r²SCAN the spin moments within atomic spheres are Ru 1.08, O1 0.21 μB. The net spin moment gives μ₀M = 0.08 T.", "The easy axis comes out as c. Spins at right angles to it, along a, cost 1.21 meV per magnetic atom more, so K = 0.68 MJ/m³, to within about 0.02 from the k-points and their smearing.", "Orbital moments within atomic spheres, in second variation, with the spins along c and then along a, and positive where parallel to the atom's spin: Ru 0.027 and 0.021; O1 0.007 and 0.004; O2 0.003 and 0.003 μB.", "The remaining notes are on the crystal's structure and ground state.", "Another structure of this formula, one from the Materials Project in space group P4/nmm, lies 9 meV per atom below the crystal.", "The magnetic order is undecided, since the lowest states are too close to rank with confidence.", "The Ru ions lie on a symmetry axis and, by a rough count from the net moment, may have their d level partly filled, and no run started from a Jahn–Teller distortion that alternates from ion to ion. So r²SCAN could have missed a gap that needs such a distortion, or an order of the orbitals or charges.", "The ground state leaves out spin–orbit coupling, which is strong on Ru, and can change or remove the moments, and with them the order and any gap."]}, "run_times": {"this_property": ["r²SCAN single point with force-theorem magnetic anisotropy, 2 runs (21 atoms, 169 k-points, spin-polarised): 48 s and 5.5 min (1,352-point k-mesh for the non-self-consistent bands) on 16 vCPUs.", "pymatgen, Ewald sums of magnetic dipoles: 1 s on 4 vCPUs (Intel Xeon).", "Together these used 1.7 vCPU-hours."]}}